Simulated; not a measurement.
{"defect": "a vacancy of O", "passivant": "F", "place": "1.5 Å into the amorphous SiO₂ from interface 1, amorphous HfO₂ under amorphous SiO₂", "stack": "amorphous HfO₂ on amorphous SiO₂", "series": ["the passivants of one O vacancy (at O44, a vacancy of O) in a stack of amorphous HfO₂ on amorphous SiO₂, by the passivant", "F at the O vacancy of amorphous SiO₂ in a stack of amorphous HfO₂ on amorphous SiO₂, by its depth at interface 1, amorphous HfO₂ under amorphous SiO₂"], "model": "The clean cell has 225 atoms and is 11.0 × 11.0 Å in the plane. It repeats 12 Å of amorphous HfO₂ and 12 Å of amorphous SiO₂, with no vacuum. The periodic stack has 12 Å of amorphous HfO₂ and 12 Å of amorphous SiO₂, with two abrupt interfaces and no hydrogen. Both glasses were melted and quenched together, with walls to keep their cations from mixing, on the learned potential NEP89, and then annealed on the learned potential PET-MAD, while a restraint kept the layers from polarising along the normal. This one was chosen from 12 that r²SCAN relaxed, by their energies, gaps, built-in fields and odd coordinations. r²SCAN aged it by keeping whichever of 441 local disturbances lowered it, and relaxed its atoms and its period at a fixed area. It is one model of many possible local structures.", "method": "Plane-wave PAW DFT in our DFT code, with waves that fade out about a cutoff of 510 eV and end at 561, the one k-point (¼, ¼, ¼) and 0.01 eV of Gaussian smearing. The meta-GGA r²SCAN and the screened hybrid HSE06 each relaxed all the atoms, at a fixed lattice. The learned potential PET-MAD, which knows no charge, relaxed 40 starts of the bare defect and 46 with the passivant, and proposed their forms. Rough neutral single points, and then the relaxed states' orbitals, suggested which charges could be stable with the Fermi level between about -0.8 and 6.7 eV on HSE06's scale below. No charge past ±4 was tried, nor past ±2 in a cell that differs from the clean one only by an O atom or an added H. r²SCAN relaxed the likeliest forms, and any that were built by rule, with the charge +2, +1 or 0 when bare and +1, 0 or −1 with the passivant. In each charge that the bare defect or the passivated one held, it also relaxed any new form among the lowest two that another learned potential found from those forms and 32 or more distortions. For the bare and the passivated defect that search had two rounds, whose starts and forms are counted together, repeats included. The second had more and other distortions, and handed up to twice as many forms to r²SCAN. HSE06 relaxed the lowest of them, and further starts. Each charge's lowest state was then solved again with a free spin and a search for lower electronic states. A charge counts only if it stays at the defect, and its periodic images are removed by this study's own solution of Komsa and Pasquarello's model for layered dielectrics. The single points are only of the charges that HSE06 holds. So small a cell can't show a shallow level. A layer's band edges are calculated apart, in the same functional on a k-mesh, and lined up by the potential at its inner atoms. They are the bulk material's, and lack a thin layer's confinement, though a monolayer's are those of the lone sheet. A crystal's have r²SCAN's shift from spin–orbit coupling, which nothing else has, and a glass's lie in the tails of its bands. No energy has vibrations or temperature.", "known_errors": "Against 10 measured activation energies of H₂'s reaction with dangling bonds and of the H's loss, with zero-point terms, HSE06 was 0.35 eV off on average (16% of their size). That missed our marks, but beat predicting no change between like cases. The others' mean misses were: HISS 0.36 eV (17%), r²SCAN 0.39 eV (18%). At the Si and Ge of a channel, its barriers counted from H₂ in the gas were on average 0.33 eV too low (21%), and its energies to free an H atom 0.48 eV too high (18%). Some of the measured barriers count from H₂ dissolved in the oxide, which could move that first error by 0.1 eV (6%) either way. Those are all in Si, SiGe, SiC or SiO₂, and no other material's, passivant's or step's energy was checked. r²SCAN's anharmonic X–H stretches were on average 2.6% from 12 measured ones, some of them on free surfaces. That failed our check, as it did no better between like cases than predicting no change. Against 10 measured levels of dangling bonds at Si and SiC under SiO₂, HSE06 was 0.58 eV off on average (28% of the gap). That failed our check, as it did no better between like cases than predicting no change. On Si its +1/0 levels were on average 0.31 eV too low (28%), and its 0/−1 levels 0.13 eV too high (12%). On SiC those of a C adatom over a second-layer C, which may not be the measured centre, were 2.01 eV too high (62%). Against 46 measured levels of main-group defects in bulk crystals, placed in the middle of such stacks' channels, HSE06 gave a value for 43, and was 0.13 eV off on average (7% of the gap). That missed our marks, but beat predicting no change between like cases. Against 24 measured levels of transition metals placed likewise, HSE06 was 0.18 eV off on average (13% of the gap). That passed our check. Against 9 measured levels in insulators, which are less surely assigned, HSE06 gave a value for 7, and was 0.54 eV off on average (8% of the insulator's calculated gap), mostly too low. That missed our marks, but beat predicting no change between like cases. Against 36 measured valence offsets at insulators, HSE06 was 0.73 eV off on average (36% of their size), mostly too low. That missed our marks, but beat predicting no change between like cases. HSE06's isotropic hyperfine couplings were a median of 22% from 9 measured ones. That missed our marks, but beat predicting no change between like cases. This stack's HSE06 barrier for holes from amorphous HfO₂ into amorphous SiO₂, as a mean over its interfaces, is 0.37 eV (36%) under the median of 2 laboratories' measurements. A 4×4 k-mesh moved r²SCAN's formation energies of seven defects by up to 0.03 eV (about 1%) in a stack on Si that is 12 Å wide, and a Si vacancy's by 0.18 eV (about 5%) in one of 11 Å. The search for forms had one round unless the method says two, and it can miss a lower one, above all in a glass. After one round, a harder search put some charge over 0.1 eV lower in r²SCAN in 18 of 70 random defects, by 0.55 eV on average (19% of those formation energies) and up to 1.3. After two, a third round did so in 8 of 50 others, by 0.47 eV on average (23% of those formation energies) and up to 1.0. A state with fewer than two unpaired electrons had our DFT code's light search for lower electronic states, and its standard one lowered none of 180 such states. In 139 defects, VASP's r²SCAN levels on the same structures differed by 0.02 eV on average (0.8% of the first layer's HSE06 gap). In 73 cases drawn at random, a wider search from another seed found a passivated form over 0.1 eV lower in r²SCAN for 21, by up to 3.44 eV (74% of its binding energy). In 69 cases, VASP's r²SCAN binding energy on the same structures differed by 0.03 eV on average (0.5%).", "notes": ["The lone interstitial: In HSE06's charge −1 it brings the new bond Si140–F226. Charge +1 is lower in part of the gap, with holes in a new bond between two of the stack's anions beside the F.", "Bare: The defect may have further levels in its own layer's wider gap, since a charge whose orbital lies in the bands of amorphous HfO₂ can't be kept on it here.", "With the passivant: The defect may have further levels in its own layer's wider gap, since a charge whose orbital lies in the bands of amorphous HfO₂ can't be kept on it here."], "conventions": "Edges, levels and orbitals count from each functional's own valence edge of amorphous HfO₂, where that layer comes nearest to the bare defect, though a lone interstitial inside that layer counts from the edge at its own place. A built-in field makes that edge vary with depth, which moves any energy that changes the charge. A binding energy is what it takes to remove the passivant, and a reaction energy is negative where passivation gives energy off. An energy at an edge or at mid-gap has the Fermi level there in amorphous HfO₂, and each defect in its lowest held charge. Atoms keep their numbers in the clean stack, added ones follow those, and z runs across the layers. Each near atom is at its periodic image nearest the defect, so a bond may cross the cell's edge. An IAO charge is an atom's charge in our DFT code's intrinsic atomic orbitals.", "band_edges_eV": {"HSE06": {"amorphous HfO₂": {"valence": 0.0, "conduction": 5.55}, "amorphous SiO₂": {"valence": -0.82, "conduction": 6.66}}, "HISS": {"amorphous HfO₂": {"valence": 0.0, "conduction": 6.36}, "amorphous SiO₂": {"valence": -0.92, "conduction": 7.62}}, "TASK": {"amorphous HfO₂": {"valence": 0.0, "conduction": 5.32}, "amorphous SiO₂": {"valence": -0.83, "conduction": 7.67}}, "r²SCAN": {"amorphous HfO₂": {"valence": 0.0, "conduction": 4.44}, "amorphous SiO₂": {"valence": -0.73, "conduction": 5.63}}}, "binding_energy_eV": {"against a free F atom": {"with both in charge +1": {"HSE06": 6.74, "HISS": 6.96, "r²SCAN": 6.98}, "with both in charge 0": {"HSE06": 4.85, "HISS": 5.04}, "at the valence edge": {"HSE06": 2.85, "HISS": 2.5, "r²SCAN": 3.92}, "at mid-gap": {"HSE06": 5.62, "HISS": 5.67, "r²SCAN": 6.15}}, "against interstitial F, as found at one place 4.8 Å into the amorphous SiO₂": {"at the valence edge, with that as the fluoride ion": {"HSE06": 3.46, "r²SCAN": 3.47}, "at mid-gap, with that as the fluoride ion": {"HSE06": 3.46, "r²SCAN": 3.47}, "at the valence edge, with that in its lowest charge, which in HSE06 is +1": {"HSE06": 1.25, "r²SCAN": 2.39}}}, "reaction_energy_at_mid-gap_eV": {"exchanging atoms with F₂ molecules": {"HSE06": -4.85, "HISS": -5.03, "r²SCAN": -5.29}, "from HF, giving off 1/2 H₂": {"HSE06": -1.94, "HISS": -1.99, "r²SCAN": -2.47}}, "effect on the gap of amorphous HfO₂": {"bare, it has a deep level in the gap; with the passivant, it has a deep level in the gap": ["HSE06", "HISS", "TASK", "r²SCAN"]}, "lowest_held_charges_as_the_Fermi_level_rises_through_that_gap": {"bare": {"HSE06": ["+2", "0"], "HISS": ["+2", "0"], "TASK": ["+2", "0"], "r²SCAN": ["+2", "0"]}, "passivated": {"HSE06": ["+1", "−1"], "HISS": ["+1", "−1"], "TASK": ["+1", "−1"]}}, "charge_transition_levels_eV": {"bare": {"+2/+1, which are never the lowest together in HSE06": {"HSE06": 3.89, "HISS": 4.47, "TASK": 3.33, "r²SCAN": 3.06}, "+2/0": {"HSE06": 3.43, "HISS": 4.02, "TASK": 2.91, "r²SCAN": 2.64}, "+1/0, which are never the lowest together in HSE06": {"HSE06": 2.96, "HISS": 3.58, "TASK": 2.49, "r²SCAN": 2.23}}, "passivated": {"+1/0, which are never the lowest together in HSE06": {"HSE06": 4.85, "HISS": 5.5, "TASK": 4.5, "r²SCAN": 4.01}, "+1/−1": {"HSE06": 4.76, "HISS": 5.44, "TASK": 4.35}, "0/−1, which are never the lowest together in HSE06": {"HSE06": 4.66, "HISS": 5.39, "TASK": 4.2}}}, "agreement_of_the_functionals": {"spread_of_the_binding_energy_at_mid-gap": "0.53 eV, or 9% of HSE06's binding energy", "all_give_the_reaction_with_the_elements_one_sign": true}, "bare_at_mid-gap_in_HSE06": [{"charge": "+2", "net_spin_moment_mu_B": 0, "atoms": [{"atom": "Si154", "bonds_angstrom": {"O197": 1.585, "O206": 1.601, "O162": 1.624, "O72": 1.721}, "bond_angles_degrees": [97.1, 107.3, 108.4, 110.4, 113.9, 119.6], "iao_charge": 1.79, "iao_charge_in_the_clean_stack": 1.79}, {"atom": "Hf36", "bonds_angstrom": {"O210": 1.915, "O207": 1.956, "O114": 2.051, "O177": 2.087, "O162": 2.205}, "iao_charge": 1.59, "iao_charge_in_the_clean_stack": 1.56}, {"atom": "Hf10", "bonds_angstrom": {"O179": 1.976, "O91": 2.045, "O215": 2.046, "O177": 2.065, "O195": 2.21}, "iao_charge": 1.67, "iao_charge_in_the_clean_stack": 1.6}, {"atom": "O220", "bonds_angstrom": {"Hf17": 2.022, "Hf8": 2.068, "Hf25": 2.127}, "bond_angles_degrees": [104.6, 111.9, 123.7], "iao_charge": -0.77, "iao_charge_in_the_clean_stack": -0.79}, {"atom": "Hf40", "bonds_angstrom": {"O50": 1.941, "O46": 1.973, "O222": 2.054, "O198": 2.137, "O114": 2.204}, "iao_charge": 1.68, "iao_charge_in_the_clean_stack": 1.68}, {"atom": "O207", "bonds_angstrom": {"Si136": 1.624, "Hf36": 1.956}, "bond_angles_degrees": [153.9], "iao_charge": -0.84, "iao_charge_in_the_clean_stack": -0.89}], "distances_across_the_defect_angstrom": {"Si154–Hf36": 3.47}, "new_bonds_angstrom": {"O72–Si154": 1.72}, "broken_bonds_angstrom": {"Hf10–O220": 3.0, "Hf40–O207": 3.4}, "largest_move_of_a_host_atom_angstrom": {"within 5 Å": 1.36, "beyond": 0.6}, "included_correction_for_periodic_images_eV": 0.26}], "higher_forms_with_the_passivant": {"charge +1": {"r²SCAN": [{"eV_higher": 0.24, "net_spin_moment_mu_B": 0, "new_bonds_angstrom": {"Hf36–O88": 2.37, "Hf36–O179": 2.12, "Hf36–F226": 2.21, "Si154–F226": 1.65}, "broken_bonds_angstrom": {"Hf36–O114": 3.33, "Hf36–O162": 3.41}}, {"eV_higher": 0.89, "net_spin_moment_mu_B": 0, "new_bonds_angstrom": {"Hf36–F226": 1.92, "O72–Si154": 1.72}}]}, "charge 0": {"r²SCAN": [{"eV_higher": 0.28, "net_spin_moment_mu_B": 1, "new_bonds_angstrom": {"Hf36–O88": 2.37, "Hf36–O179": 2.13, "Hf36–F226": 2.25, "Si154–F226": 1.65}, "broken_bonds_angstrom": {"Hf36–O114": 3.41, "Hf36–O162": 3.5}}, {"eV_higher": 0.65, "net_spin_moment_mu_B": 1, "new_bonds_angstrom": {"Hf36–F226": 1.93}}, {"eV_higher": 0.83, "net_spin_moment_mu_B": 1, "new_bonds_angstrom": {"Hf36–F226": 1.93}}]}}, "run_times": ["r²SCAN relaxation in our DFT code, 58 runs (224 to 226 atoms): 109 to 1,306 s each on 16 vCPUs (AMD EPYC, AMD EPYC 9755, Intel Xeon, Intel Xeon 6975P-C).", "search of the defect's forms with the learned potential PET-MAD, 6 runs (224 to 226 atoms): 174 to 357 s each on 16 vCPUs (AMD EPYC, Intel Xeon).", "r²SCAN single point with a search for lower states in our DFT code, 10 runs (224 to 226 atoms): 203 to 1,447 s each on 16 vCPUs (AMD EPYC, Intel Xeon).", "r²SCAN rough single points on the proposed forms in our DFT code, 7 runs (224 to 226 atoms): 89 to 337 s each on 16 vCPUs (AMD EPYC, Intel Xeon).", "relaxations with a learned potential, and not DFT, 16 runs (224 to 226 atoms): 8 to 20 s each on one shared H100.", "HSE06 relaxation in our DFT code, 9 runs (224 to 226 atoms): 378 to 4,637 s each on 16 vCPUs (AMD EPYC, Intel Xeon, Intel Xeon 6975P-C, Intel Xeon Platinum 8488C).", "HSE06 single point with a search for lower states in our DFT code, 3 runs (225 to 226 atoms): 48 to 57 s each on one H200.", "HSE06 relaxation in our DFT code, 2 runs (224 to 225 atoms): 751 to 875 s each on 32 vCPUs (AMD EPYC, Intel Xeon).", "HSE06 single point with a search for lower states in our DFT code, 6 runs (224 to 225 atoms): 1,430 to 3,055 s each on 32 vCPUs (AMD EPYC 9755, Intel Xeon).", "HISS single point with a search for lower states in our DFT code, 6 runs (224 to 225 atoms): 911 to 1,531 s each on 32 vCPUs (AMD EPYC).", "HISS single point with a search for lower states in our DFT code (225 atoms): 75 s on one H200.", "TASK single point with a search for lower states in our DFT code, 7 runs (224 to 225 atoms): 191 to 635 s each on 16 vCPUs (AMD EPYC, Intel Xeon).", "HSE06 relaxation in our DFT code (226 atoms): 88 s on one H200.", "HSE06 single point with a search for lower states in our DFT code (226 atoms): 73 s on one H100."]}